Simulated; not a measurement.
{"formula": "Mg2SbO2(AsO4)", "space_group": "Cmcm", "property": "band gap", "method": {"name": "HSE06, without phonons or spin–orbit coupling, but for the values that name the coupling", "program": "dft"}, "notes": ["HSE06's band edges were sought on its k-mesh, at points where the ground state's bands lie at or near their edges, and where its own levels pointed to a narrower gap. So a place that symmetry doesn't fix is usually taken from those bands, and is only rough.", "The change that spin–orbit coupling makes to the gap is from HSE06 made self-consistent with it.", "Coordinates of k are in the reciprocal axes of the conventional cell."], "values": {"band_gap_eV": 4.39, "gap_type": "direct", "valence_top_at": "near k = (0.5, 0, 0)", "conduction_bottom_at": "near k = (0.5, 0, 0)", "least_direct_gap_eV": 4.39, "band_gap_with_spin_orbit_eV": 4.36, "gap_type_with_spin_orbit": "indirect, but nearly direct", "least_direct_gap_with_spin_orbit_eV": 4.37}, "structure": {"cell": {"a": 7.891, "b": 12.325, "c": 5.33}, "sites": [["Mg", "8g", 0.1937, 0.0949, 0.25], ["Sb", "4c", 0, 0.4168, 0.25], ["As", "4c", 0, 0.8005, 0.25], ["O", "8e", 0.3378, 0, 0], ["O", "8f", 0, 0.1158, 0.0033], ["O", "8g", 0.1758, 0.7269, 0.25]], "relaxed_in": "r²SCAN", "starting_structure": "a calculated one from the Open Quantum Materials Database"}, "ground_state": {"method": "r²SCAN", "program": "dft", "energy_above_hull_meV_per_atom": 35, "band_gap_eV": 3.64, "band_gap_with_spin_orbit_eV": 3.61, "magnetic_order": "none"}, "notes_on_the_results": {"on_the_method": {"known_error": "In our tests on crystals other than halides to which it gave 4 to 6 eV, HSE06 missed 14 measured band gaps by 0.4 eV on average, nearly always too narrow, and 28 edges of absorption by as much, either way."}}, "run_times": {"this_property": ["HSE06 single point with band energies, 2 runs (20 atoms): 24 s (24 k-points, bands at 3 k-points) and 29 s (36 k-points, bands at 6 k-points) on 16 vCPUs (AMD EPYC).", "HSE06+SOC single point with band energies (20 atoms, 24 k-points, bands at 3 k-points): 1.8 min on 32 vCPUs (AMD EPYC).", "Together these used 72 vCPU-minutes."]}}